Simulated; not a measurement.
{"formula": "ThRhGa", "space_group": "P-62m", "property": "phonon spectrum", "method": {"name": "harmonic phonons by finite displacements in r²SCAN", "program": "The DFT code for the forces and phonopy 4.13 for the interpolation, with our own scripts for the force constants and sums", "known_error": "In our tests on crystals that r²SCAN makes metals without moments, the entropy at 298 K was typically 2% from the measured one and at worst 13% too low (13 crystals), the highest optical frequency at Γ, without any longitudinal shift, typically 4% and at worst 14% (14), and the zone's boundary wasn't tested."}, "notes": ["The force constants are from frozen waves at 6 distinct wavevectors, on a superlattice that is at least 14 Å across.", "The electrons are smeared by 0.15 eV, which weakens any anomaly that comes from the Fermi surface.", "The sums over the modes are given whether or not the crystal survives to each temperature, and leave out anharmonicity, thermal expansion and the electrons' part.", "The k-points can move a metal's low modes far: in our tests a denser mesh raised one by half in one metal, and made a large imaginary one real in another.", "An instability that the Fermi surface causes between the calculated wavevectors could be missed, as could a weak one to a uniform strain.", "The Debye temperature is that of a Debye spectrum with the same mean frequency, and can lie far from the usual one, which rests on the sound waves.", "The dispersion's lines are in the reciprocal axes of the conventional cell, and run from Γ up to the wave that doubles the primitive cell. A point with * is interpolated, which is least sure for the lowest branches, and can make a real mode imaginary.", "The vibrations are calculated without spin–orbit coupling, which can shift them with such heavy atoms."], "values": {"has_imaginary_modes": false, "highest_frequency_cm-1": 210, "optical_frequencies_at_gamma_cm-1": [75, 75, 78, 78, 82, 88, 98, 98, 100, 106, 106, 109, 118, 118, 121, 144, 144, 155, 159, 159, 161, 161, 177, 209], "frequencies_at_zone_boundary_cm-1": {"M": [48, 50, 51, 54, 70, 74, 86, 87, 96, 96, 98, 105, 107, 111, 113, 116, 125, 128, 138, 144, 146, 157, 160, 163, 165, 173, 210], "A": [62, 62, 77, 77, 87, 87, 88, 90, 90, 90, 103, 103, 107, 107, 110, 123, 126, 131, 131, 135, 143, 156, 156, 176, 176, 178, 204], "L": [63, 71, 75, 80, 81, 82, 84, 86, 87, 87, 88, 100, 104, 107, 114, 125, 126, 135, 136, 140, 146, 150, 154, 173, 174, 184, 204]}, "dispersion_cm-1": {"(ζ, 0, 0)": {"ζ = 0": [0, 0, 0, 75, 75, 78, 78, 82, 88, 98, 98, 100, 106, 106, 109, 118, 118, 121, 144, 144, 155, 159, 159, 161, 161, 177, 209], "ζ = 1/4*": [26, 28, 51, 68, 68, 74, 75, 83, 94, 96, 100, 104, 106, 110, 114, 117, 120, 122, 142, 144, 150, 158, 159, 162, 163, 175, 209], "ζ = 1/2": [48, 50, 51, 54, 70, 74, 86, 87, 96, 96, 98, 105, 107, 111, 113, 116, 125, 128, 138, 144, 146, 157, 160, 163, 165, 173, 210]}, "(ζ, ζ, 0)": {"ζ = 0": [0, 0, 0, 75, 75, 78, 78, 82, 88, 98, 98, 100, 106, 106, 109, 118, 118, 121, 144, 144, 155, 159, 159, 161, 161, 177, 209], "ζ = 1/3*": [55, 55, 58, 58, 58, 62, 92, 92, 94, 103, 103, 103, 106, 106, 109, 122, 122, 126, 142, 142, 143, 159, 159, 164, 164, 172, 210], "ζ = 1/2": [48, 50, 51, 54, 70, 74, 86, 87, 96, 96, 98, 105, 107, 111, 113, 116, 125, 128, 138, 144, 146, 157, 160, 163, 165, 173, 210]}, "(0, 0, ζ)": {"ζ = 0": [0, 0, 0, 75, 75, 78, 78, 82, 88, 98, 98, 100, 106, 106, 109, 118, 118, 121, 144, 144, 155, 159, 159, 161, 161, 177, 209], "ζ = 1/4": [41, 41, 76, 76, 79, 86, 88, 88, 90, 96, 96, 100, 100, 112, 112, 116, 116, 127, 137, 137, 144, 155, 155, 171, 171, 178, 208], "ζ = 1/2": [62, 62, 77, 77, 87, 87, 88, 90, 90, 90, 103, 103, 107, 107, 110, 123, 126, 131, 131, 135, 143, 156, 156, 176, 176, 178, 204]}}, "density_of_states": {"bin_width_cm-1": 20, "percent_of_modes": [0, 1, 5, 15, 18, 20, 12, 14, 10, 1, 4]}, "mean_frequency_cm-1": 115, "mean_frequency_by_element_cm-1": {"Th": 88, "Rh": 111, "Ga": 146}, "debye_temperature_of_the_mean_frequency_K": 221, "widest_gap_cm-1": 20, "branch_groups": [{"branches": 26, "range_cm-1": [0, 184], "kinetic_energy_percent": {"Th": 35, "Ga": 33, "Rh": 33}}, {"branches": 1, "range_cm-1": [204, 210], "kinetic_energy_percent": {"Rh": 55, "Ga": 44}}], "zero_point_energy_meV_per_atom": 21.4, "vibrational_free_energy_meV_per_atom": {"50 K": 20, "100 K": 14, "200 K": -12, "298 K": -49, "600 K": -210, "1000 K": -482}, "vibrational_entropy_J_per_K_mol_atoms": {"50 K": 5.9, "100 K": 16.9, "200 K": 32.1, "298 K": 41.7, "600 K": 58.8, "1000 K": 71.5}, "isochoric_heat_capacity_J_per_K_mol_atoms": {"50 K": 11.5, "100 K": 19.7, "200 K": 23.4, "298 K": 24.2, "600 K": 24.8, "1000 K": 24.9}, "isochoric_specific_heat_at_298_K_J_per_g_K": 0.18, "mean_on_site_force_constant_N_per_m": {"Th": 117, "Rh": 81, "Ga": 92}, "rms_displacement_along_one_axis_at_298_K_Å": {"Th": 0.078, "Rh": 0.09, "Ga": 0.085}, "rms_displacement_along_one_axis_at_0_K_Å": {"Th": 0.031, "Rh": 0.04, "Ga": 0.043}, "rms_displacement_by_axis_at_298_K_Å": {"Th": {"c": 0.078, "perpendicular to c": 0.077}, "Rh": {"c": 0.085, "perpendicular to c": 0.093}, "Ga": {"c": 0.079, "perpendicular to c": 0.089}}}, "structure": {"cell": {"a": 7.183, "c": 4.092}, "sites": [["Th", "3f", 0.4154, 0, 0], ["Rh", "1a", 0, 0, 0], ["Rh", "2d", "1/3", "2/3", 0.5], ["Ga", "3g", 0.7664, 0, 0.5]], "relaxed_in": "r²SCAN", "starting_structure": "a calculated one from the Materials Project"}, "ground_state": {"method": "r²SCAN", "program": "dft", "energy_above_hull_meV_per_atom": 0, "magnetic_order": "none"}, "notes_on_the_results": {"notes": ["The zone's boundary is listed only where a wave doubles the cell. The softest mode there has 71% of its kinetic energy on Th and 19% on Rh, and moves the atoms mostly perpendicular to c. Th moves furthest."]}, "run_times": {"this_property": ["r²SCAN single point (9 atoms, 576 k-points): 55 s on 4 vCPUs (Intel Xeon).", "r²SCAN single point, 39 runs: from 25 s (9 atoms, 576 k-points) to 6.7 min (36 atoms, 144 k-points) on 16 vCPUs, summing to 99 min.", "phonopy, phonon spectrum and thermal properties from given force constants (9 atoms): 2 s on 4 vCPUs (AMD EPYC).", "phonopy, phonon density of states from given force constants (9 atoms): 2 s on 4 vCPUs (AMD EPYC).", "phonopy, phonon dispersion from given force constants (9 atoms): 2 s on 4 vCPUs (AMD EPYC).", "Together these used 27 vCPU-hours."]}}